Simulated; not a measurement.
{"formula": "Ba3Sb2O7", "space_group": "I4/mmm", "property": "relaxed structure and formation energy", "method": {"name": "r²SCAN", "program": "dft", "known_error": "On oxides and halides in our tests, it missed measured formation enthalpies by 0.07 eV per atom and volumes by 1% on average. Its competing phases and elements may have used any of our builds. Put on one zero, their energies agreed within 0.13 meV per atom in nine of ten, but about one magnetic run in fifty ended in another state."}, "notes": ["A learned potential took the relaxation's first steps, and DFT finished it. No distortion of lower symmetry was looked for, except any that an order of spins or orbitals brings, so the crystal may be unstable against one.", "The values with spin–orbit coupling rest on a further run, with no atom moved. All the others leave it out.", "The hull is built from a list of measured and predicted phases of these elements, in the same method. Most of those were relaxed by a learned potential and then loosely by DFT, which in a few left the potential's cell as it was.", "The states at the Fermi level are averaged over about 0.1 eV.", "A label such as Ba1 counts that element's sites, in the structure's order.", "The formation energy is relative to bcc Ba, rhombohedral Sb and O₂ molecules.", "Our list of phases has no other structure of this formula, so none was compared."], "caution": "Some of these results are doubtful; see the notes after them.", "structure": {"cell": {"a": 4.244, "c": 21.911}, "sites": [["Ba", "2a", 0, 0, 0], ["Ba", "4e", 0, 0, 0.1857], ["Sb", "4e", 0, 0, 0.4008], ["O", "2b", 0, 0, 0.5], ["O", "4e", 0, 0, 0.3054], ["O", "8g", 0, 0.5, 0.0986]], "relaxed_in": "r²SCAN", "before_relaxation": {"source": "a calculated one from the Alexandria database", "space_group": "I4/mmm", "cell": {"a": 4.293, "c": 22.109}, "sites": [["Ba", "2a", 0, 0, 0], ["Ba", "4e", 0, 0, 0.1854], ["Sb", "4e", 0, 0, 0.4007], ["O", "2b", 0, 0, 0.5], ["O", "4e", 0, 0, 0.3057], ["O", "8g", 0, 0.5, 0.0991]]}}, "values": {"formation_energy_eV_per_atom": -2.288, "energy_above_hull_meV_per_atom": 119, "cohesive_energy_eV_per_atom": 4.88, "band_gap_eV": 0.0, "states_at_fermi_level_per_eV_per_atom": 0.14, "unenhanced_sommerfeld_coefficient_mJ_per_K2_per_mol_of_atoms": 0.32, "density_g_per_cm3": 6.46, "volume_Å3_per_atom": 16.44, "magnetic_order": "none", "formation_energy_with_spin_orbit_eV_per_atom": -2.281, "band_gap_with_spin_orbit_eV": 0.0, "states_at_fermi_level_with_spin_orbit_per_eV_per_atom": 0.14, "dimensions_of_bonding": 3, "is_polar": false, "nearest_neighbours_Å": {"Sb–O": 2.09, "Ba–O": 2.62}, "neighbours": {"Ba1": "12 O (4 at 3.00 and 8 at 3.03 Å) [BaO₁₂ cuboctahedron]", "Ba2": "9 O (1 at 2.62, 4 at 2.85 and 4 at 3.01 Å)", "Sb": "6 O (1 at 2.09, 4 at 2.12 and 1 at 2.17 Å) [SbO₆ octahedron]", "O1": "2 Sb at 2.17 Å (180° apart) and 4 Ba at 3.00 Å", "O2": "1 Sb at 2.09 Å and 5 Ba (1 at 2.62 and 4 at 3.01 Å)", "O3": "2 Sb at 2.12 Å (179° apart) and 4 Ba (2 at 2.85 and 2 at 3.03 Å)"}, "shortest_distances_of_other_pairs_Å": {"Ba–Sb": 3.55}, "lowest_mixture_of_other_formulas": [{"formula": "Ba4Sb2O9", "space_group": "P6_3/m", "share_of_atoms": 0.625, "formation_energy_eV_per_atom": -2.485, "structure_is_by_analogy": true}, {"formula": "Ba2Sb2O5", "space_group": "Pnma", "share_of_atoms": 0.375, "formation_energy_eV_per_atom": -2.276, "structure_is_from": "the Materials Project"}], "energy_above_that_mixture_meV_per_atom": 119}, "notes_on_the_results": {"notes": ["Through its 12 O, Ba1 shares faces with 6 Ba and 8 Sb, and corners with 12 Ba. Through its 9 O, Ba2 shares faces with 5 Ba and 4 Sb, edges with 4 Ba, and corners with 8 Ba and 1 Sb. Through its 6 O, Sb shares faces with 8 Ba, and corners with 1 Ba and 5 Sb (Sb–O–Sb 179 to 180°).", "No moments survive from a start with parallel spins.", "By the formula's charges, its Sb has a partly filled s shell, so in the real crystal those ions may split into two valences and open a gap. In our tests BaBiO₃, SrBiO₃ and BiO₂ were metals with one Bi site, but had gaps in lower forms with two."]}, "run_times": {"relaxation_and_ground_state": ["The learned potential PET-MAD, first guess at the structure, which DFT may not use (12 atoms): 10 s on 4 vCPUs (Intel Xeon).", "r²SCAN single point, 4 runs (12 atoms): from 8 s (64 k-points, spin-polarised) to 15 s (512 k-points) on 4 vCPUs (AMD EPYC), summing to 40 s.", "r²SCAN relaxation (12 atoms, 243 k-points, 7 steps): 8 s on 16 vCPUs (AMD EPYC).", "r²SCAN single point with band energies (12 atoms, 243 k-points, bands at 106 k-points): 9 s on 16 vCPUs (AMD EPYC).", "r²SCAN single point with density of states (12 atoms, 147 k-points, 1,176-point k-mesh for the density of states): 11 s on 16 vCPUs (AMD EPYC).", "r²SCAN+SOC single point with density of states (12 atoms, 147 k-points, 1,176-point k-mesh for the density of states): 35 s on 16 vCPUs (AMD EPYC).", "Together these used 20 vCPU-minutes."]}}